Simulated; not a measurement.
{"formula": "Cu3(TeO3)2Br2", "space_group": "C2/m", "property": "band gap and magnetic moments under pressure", "method": {"name": "r²SCAN+rVV10, from cells of slightly less and more volume with the shape and atoms relaxed, at 0 K", "program": "dft", "known_error": "In our tests of r²SCAN on nine mostly stiff crystals without moments, the gap's dE/d ln V was on average 1.0 eV from the measured one and its dE/dP 7 meV per GPa, though a soft crystal's error per GPa can be many times that, and those tests say nothing of a magnet's slopes."}, "notes": ["Its molecules, chains or layers are only weakly bound to one another, so the modulus, and any slope per GPa, is rough.", "The slopes leave out spin–orbit coupling, which can change them.", "The remaining notes are on the crystal's structure and ground state.", "r²SCAN binds monovalent Cu in oxides too weakly against divalent Cu and the metal, by about 0.1 eV for each Cu atom in our test against measurement. So it makes Cu₂O unstable against CuO and Cu, though the real one is stable. r²SCAN binds monovalent Cu in halides too weakly against divalent Cu and the metal, by 0.3 to 0.5 eV for each Cu atom in our tests against measurement. So it makes the real CuCl, CuBr and CuI unstable, and halides with less Cu too stable.", "Without a U, the gap in r²SCAN+rVV10 of a compound with moments on an open d shell can be several times too narrow.", "r²SCAN+rVV10 can choose the wrong magnetic order, or give one to a crystal that really has none."], "caution": "Some of these results are doubtful; see the notes after them.", "structure": {"cell": {"a": 9.304, "b": 6.239, "c": 8.133, "beta": 107.83}, "sites": [["Cu", "2a", 0, 0, 0], ["Cu", "4i", 0.4119, 0, 0.1358], ["Te", "4i", 0.1621, 0, 0.7361], ["Br", "4i", 0.2899, 0, 0.3623], ["O", "4i", 0.3611, 0, 0.8715], ["O", "8j", 0.0836, 0.1961, 0.869]], "relaxed_in": "r²SCAN+rVV10", "starting_structure": "a measured one from the Crystallography Open Database"}, "values": {"gap_slope_with_pressure_meV_per_GPa": 17.3, "gap_slope_with_log_volume_eV": -0.4, "least_direct_gap_slope_with_log_volume_eV": -0.47, "log_moment_slope_with_log_volume": 0.07, "hydrostatic_bulk_modulus_GPa": 23.1}, "ground_state": {"method": "r²SCAN+rVV10", "program": "dft", "energy_above_hull_meV_per_atom": 6, "band_gap_eV": 1.0, "band_gap_with_spin_orbit_eV": 0.99, "magnetic_order": "antiferromagnetic"}, "notes_on_the_results": {"notes": ["With 2% less and more volume (steps of 0.02 in ln V), and the shape and atoms relaxed, in the same magnetic order, the pressure changes by +0.53 and −0.40 GPa, which is a bulk modulus of 23.1 GPa. Each 1% of volume changes a by 0.08%, b by 0.08% and c by 0.63%, and the angles too.", "The r²SCAN+rVV10 gap changes by +7 meV when squeezed and by −9 meV when stretched, so dE/d ln V is −0.40 eV and dE/dP is 17.3 meV per GPa.", "The least direct gap changes by +11 meV when squeezed and by −7 meV when stretched, so its dE/d ln V is −0.47 eV and its dE/dP is 20.3 meV per GPa.", "The integral of the spin density's size, which is 0.20 μB per atom, changes by −0.15% when squeezed and by +0.14% when stretched, so d ln m/d ln V is 0.07.", "Its elastic constants didn't settle whether the structure is mechanically stable, and these results are for it with its symmetry kept.", "A slope of under 1 eV in the volume is within the method's error, so even its sign is unsure."]}, "run_times": {"this_property": ["r²SCAN+rVV10 relaxation in a fixed cell, 7 runs (26 atoms, 90 k-points, spin-polarised): from 34 s (3 steps) to 79 s (6 steps) on 16 vCPUs (AMD EPYC), summing to 6.8 min.", "r²SCAN+rVV10 single point with band energies, 3 runs (26 atoms, 90 k-points, bands at 39 k-points, spin-polarised): 30 to 42 s each on 16 vCPUs (AMD EPYC), summing to 1.8 min.", "Together these used 2.3 vCPU-hours."]}}